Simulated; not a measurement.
{"formula": "CuP2S6", "space_group": "C2/c", "property": "band gap", "method": {"name": "HSE06, without phonons or spin–orbit coupling", "program": "dft", "known_error": "We have no test on such magnets, and in our tests on 44 magnetic insulators of 3d metals HSE06 missed the measured gap by 0.7 eV on average."}, "notes": ["Whether the gap is direct is judged in the zone of the magnetic cell, which is twice as large as the crystal's primitive cell and folds its bands."], "caution": "The crystal's structure or ground state is in some doubt; see the notes after the results.", "values": {"band_gap_eV": 0.33, "gap_type": "direct", "least_direct_gap_eV": 0.33, "sizes_of_the_largest_moments_within_atomic_spheres_μB": {"Cu": 0.39}}, "structure": {"cell": {"a": 12.153, "b": 12.452, "c": 5.643, "beta": 116.14}, "sites": [["Cu", "4e", 0, 0.21, 0.25], ["P", "8f", 0.2196, 0.4154, 0.298], ["S", "8f", 0.1002, 0.0934, 0.5946], ["S", "8f", 0.13, 0.2845, 0.1049], ["S", "8f", 0.154, 0.4372, 0.5874]], "relaxed_in": "r²SCAN", "starting_structure": "a calculated one from the Alexandria database"}, "ground_state": {"method": "r²SCAN", "program": "dft", "energy_above_hull_meV_per_atom": 89, "band_gap_eV": 0.0, "magnetic_order": "antiferromagnetic", "kind_of_order_is_decided_in_this_method": false}, "notes_on_the_results": {"notes": ["The remaining notes are on the crystal's structure and ground state.", "The magnetic order is undecided, since the lowest states are too close to rank with confidence. DFT often gives a metal weak moments that the real one lacks, so this one's may not be real."]}, "run_times": {"this_property": ["HSE06 single point with band energies, 2 runs (36 atoms, 12 k-points, spin-polarised): 77 s (bands at 5 k-points) and 79 s (bands at 10 k-points) on 32 vCPUs (AMD EPYC).", "PBEsol+U single point (36 atoms, 4 k-points, spin-polarised): 14 s on 4 vCPUs (AMD EPYC).", "HSE06 single point (36 atoms, 12 k-points, spin-polarised): 61 s on 32 vCPUs (AMD EPYC).", "Together these used 1.9 vCPU-hours."]}}